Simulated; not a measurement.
{"formula": "TiB2", "space_group": "P6/mmm", "property": "the elastic constants, and the bulk, shear and Young's moduli", "method": {"name": "small strains, starting from the crystal as relaxed in optB88-vdW", "program": "VASP 6.6.1", "run_in": "optB88-vdW", "as_run": ["VASP strained the relaxed crystal, in optB88-vdW."], "in_general": "The cell is strained slightly along each independent direction, its atoms are relaxed, and the elastic constants are read from the stresses, in the ground state's own method and magnetic order. The moduli are Hill's means for a dense polycrystal at 0 K. They say how a perfect crystal gives at first, and nothing of when it yields or breaks. Our DFT code, VASP or ABINIT gives the forces and stresses, and our own scripts fit the constants to them. Outside our DFT code they also relax the atoms, and they correct VASP's stress for its cutoff."}, "notes": ["VASP strained the relaxed crystal, in optB88-vdW."], "values": {"bulk_modulus_in_GPa": 251, "shear_modulus_in_GPa": 249, "Young's_modulus_in_GPa": 562}, "structure": {"cell": {"a": 3.028, "c": 3.239}, "sites": [["Ti", "1a", 0, 0, 0], ["B", "2d", "1/3", "2/3", 0.5]], "relaxed_in": "optB88-vdW", "starting_structure": "a measured one from the Crystallography Open Database"}, "notes_on_the_results": {"notes": ["Elastic constants in GPa (atoms relaxed under strains of about 2%, x along a and y in the plane of a and b): C₁₁ = 638, C₁₂ = 69.9, C₁₃ = 106, C₃₃ = 441, C₄₄ = 250.", "A polycrystal, by Hill's mean: bulk modulus 251 GPa, shear modulus 249 GPa, Young's modulus 562 GPa, Poisson's ratio 0.13."]}, "run_times": {"this_calculation": ["The learned potential PET-OMat, finite-difference Hessian to precondition DFT's relaxation, 4 runs (3 atoms): 1 to 9 s each on 4 vCPUs (AMD EPYC), summing to 20 s.", "VASP, optB88-vdW relaxation in a fixed cell for the elastic constants, 4 runs (3 atoms, 13,248 k-points): from 48 s (1 step) to 6.2 min (3 steps) on 16 vCPUs, summing to 12 min.", "Together these used 3.3 vCPU-hours."]}}